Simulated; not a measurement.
{"formula": "Rb2MoO4", "space_group": "C2/m", "property": "band gap", "method": {"name": "HSE06, without phonons or spin–orbit coupling, but for the values that name the coupling", "program": "dft"}, "notes": ["Coordinates of k are in the reciprocal axes of the conventional cell."], "values": {"band_gap_eV": 5.97, "gap_type": "indirect", "valence_top_at": "zone-boundary point k = (1, 0, −0.5)", "conduction_bottom_at": "zone-boundary point k = (0, 0, 0.5)", "least_direct_gap_eV": 6.1, "least_direct_gap_at": "zone-boundary point k = (0, 0, 0.5)", "band_gap_with_spin_orbit_eV": 5.97}, "structure": {"cell": {"a": 12.849, "b": 6.233, "c": 7.853, "beta": 115.66}, "sites": [["Rb", "4i", 0.012, 0, 0.2381], ["Rb", "4i", 0.3441, 0, 0.2547], ["Mo", "4i", 0.3258, 0, 0.7783], ["O", "4i", 0.1754, 0, 0.6282], ["O", "4i", 0.4093, 0, 0.6483], ["O", "8j", 0.1421, 0.2682, 0.078]], "relaxed_in": "r²SCAN", "starting_structure": "a measured one from the Crystallography Open Database"}, "ground_state": {"method": "r²SCAN", "program": "dft", "energy_above_hull_meV_per_atom": 0, "band_gap_eV": 4.89, "magnetic_order": "none"}, "notes_on_the_results": {"notes": ["Spin–orbit coupling doesn't change the gap in r²SCAN on this structure, and so is taken not to change HSE06's."], "on_the_method": {"known_error": "In our tests on 35 oxides of early transition metals to which it gave over 4 eV, HSE06's gap was always wider than the measured one, mostly an edge of absorption, by 1.0 eV on average."}}, "run_times": {"this_property": ["HSE06 single point with band energies (14 atoms, 3×3×3 k-mesh, bands at 6 k-points): 13 s on 16 vCPUs (AMD EPYC).", "r²SCAN+SOC single point with band energies (14 atoms, 36 k-points, with a search for the band edges over many further k-points): 10 s on 16 vCPUs (AMD EPYC).", "Together these used 6.1 vCPU-minutes.", "Of these, the runs added for a study of the band edges with spin–orbit coupling (methods run: r²SCAN+SOC) used 2.7 vCPU-minutes.", "A calculation may also rest on runs that weren't added for it."]}}